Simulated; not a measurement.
{"material": "amorphous SiO₂/largely crystalline HfO₂ with an oxide layer of 75% Be and 25% Y", "family": "dipole layers between amorphous silica and largely crystalline hafnia", "design": {"dopant": "Be", "codopant": "Y", "share": 25}, "added_cations_1e14_per_cm2": {"Be": 5.44, "Y": 1.81}, "method": "Learned potentials made this structure. NEP89 quenched the two films, and PET-MAD relaxed them, and then, with every mass set to 25 u, melted the middle of the stack at 5000 K, held it at 3200 K for 4.5 ps, cooled it to 1400 K in 9 ps and then to 100 K, and relaxed it. r²SCAN at 500 eV (PAW, Γ point, dipole correction) then relaxed it for up to 12 steps, towards 0.12 eV/Å. Atoms tagged 0 stayed where the potentials put them, and those tagged 2 moved as one body. The undoped stacks' and crystalline oxides' values were calculated beforehand in the DFT code, with the same PAW files. A threshold shift is the vacuum step of a blank, which is the same stack with a layer of HfO₂, less this stack's.", "check_against_measurements": "This method missed its check: for six elements, differences between mean shifts were 0.32 V off, where 0.25 was allowed and predicting no change gives 0.44. That supports a large change's direction, and not its size. The other quantities are unchecked. No measured shift was compared for Be. Measured with Y alone, in other stacks: −0.14 V for 0.1 nm of its oxide, and −0.22 V for 0.7 nm (Zheng et al., IEEE Transactions on Electron Devices, 2022).", "limits": "There is no silicon channel, gate metal or fixed charge, and the layer was put at the interface by hand. The potentials have no explicit long-range electrostatics. PET-MAD's energies favour large dipoles more than r²SCAN's do, so it probably exaggerates differences between layers. The slab's free faces can set its gap. The melt's height is fixed by an assumed volume for each oxide, which the added thickness mostly repeats.", "note": "This is one small glass. Its step scatters from glass to glass by 0.6 to 1.2 V, depending on the layer, so only the mean of many is a prediction. A state's shares are as the DFT code divides it among the atoms, and another division would give other shares.", "zero_of_the_shifts": "The blank only adds HfO₂ to HfO₂, which should shift nothing, yet its vacuum step lies 0.26 ± 0.05 V from that of the stack with no layer, for an unknown cause. So the zero of these shifts is unsure by about that much, and those from the blank were mostly more negative than the measured ones. This layer's mean shift is negative from the blank and positive from the stack with no layer, so the calculation doesn't show which way it moves a threshold.", "threshold_shift_of_all_cells_V": {"mean": -0.084, "standard_error": 0.073, "cells": 128, "mean_from_the_stack_with_no_layer": 0.18}, "r2SCAN": {"vacuum_step_hafnia_less_silica_eV": -1.762, "slab_gap_eV": 4.027, "highest_filled_state_shares": {"Si": 0.0, "O": 0.94, "Hf": 0.04, "Be": 0.0, "Y": 0.0}, "lowest_empty_state_shares": {"Si": 0.0, "O": 0.39, "Hf": 0.6, "Be": 0.0, "Y": 0.0}, "threshold_shift_V": 1.141, "largest_force_left_eV_per_angstrom": 0.037, "dopants": {"Be": {"effective_coordination_number": 3.07, "oxygen_bond_angstrom": 1.592, "share_of_its_oxygens_on_Si": 0.29, "share_of_its_oxygens_on_Hf": 0.76}, "Y": {"effective_coordination_number": 5.44, "oxygen_bond_angstrom": 2.267, "share_of_its_oxygens_on_Si": 0.15, "share_of_its_oxygens_on_Hf": 0.85}}, "Si_O_Si_bridges": 44, "oxygens_on_one_Si": 8, "O_O_bonds": 0}, "structure_from_the_learned_potentials": {"cell_angstrom": [10.5, 10.5, 28.0], "elements": "Si O O Si Si O O O O Si O O O Si O Si O Si O O O O Si O Si Si Si Si O O Si O O O Si Si Si Si O O O O Si O O O Si O O O O O O O O Si O O O O O O O O O Si O Si O Si O Si O O O Hf O O Hf O Hf Hf Hf O O Hf Hf O Hf O O O Hf O Hf O O O O O Hf Hf O O Hf O Hf O O O O O O Hf Hf O O Hf O O O O O Hf O Hf O O O Hf O Hf O O O Hf Hf O O Hf O O O O O Be Be Be Be Y O O O Y Be O O O O Be O", "tags": "01111010111010101101110001110011001101001000010100111111110111100010000121221121212121122221121111212221221111211112212212112222221221121211212111111111111111111", "positions_angstrom": [[6.169, 8.598, 8.384], [9.845, 0.823, 12.184], [9.767, 3.116, 9.772], [8.478, 0.764, 11.312], [9.218, 5.951, 13.012], [3.147, 6.063, 6.625], [1.918, 7.138, 11.415], [7.966, 6.501, 5.882], [5.394, 8.224, 9.754], [7.703, 8.787, 12.811], [9.374, 1.769, 14.613], [3.481, 0.656, 8.045], [6.87, 2.684, 14.324], [1.668, 5.991, 7.315], [8.798, 7.539, 12.877], [1.436, 3.488, 6.016], [2.477, 9.976, 12.825], [2.641, 1.095, 12.885], [7.749, 8.847, 8.575], [3.315, 5.543, 13.112], [4.932, 1.421, 10.037], [9.403, 7.384, 15.495], [9.06, 3.06, 6.362], [9.16, 4.525, 7.006], [2.323, 1.757, 8.232], [10.067, 4.079, 11.044], [4.612, 4.941, 12.158], [0.964, 6.701, 10.154], [2.502, 4.258, 5.003], [5.231, 5.897, 5.225], [8.678, 7.699, 9.383], [8.93, 5.098, 11.648], [0.892, 1.212, 8.754], [1.892, 6.64, 8.795], [6.089, 7.388, 10.949], [10.315, 1.89, 13.304], [6.396, 6.218, 6.369], [1.86, 9.296, 14.149], [6.425, 4.864, 7.306], [9.197, 1.808, 7.395], [8.201, 5.305, 14.132], [5.918, 7.503, 7.224], [6.14, 3.351, 6.729], [2.119, 2.193, 6.68], [5.834, 2.175, 7.799], [2.911, 2.92, 9.168], [3.899, 4.96, 5.652], [6.266, 8.164, 12.358], [10.445, 3.09, 5.421], [4.702, 3.563, 5.98], [2.385, 7.692, 14.009], [2.663, 1.604, 11.37], [0.664, 5.132, 10.47], [10.448, 3.272, 12.406], [5.112, 6.152, 11.243], [3.719, 2.426, 10.48], [4.071, 3.782, 11.221], [8.9, 0.743, 9.737], [7.493, 2.953, 5.846], [5.88, 4.247, 12.891], [7.572, 7.01, 10.365], [10.163, 7.745, 10.158], [7.427, 1.894, 11.778], [9.209, 6.753, 8.213], [0.376, 6.528, 6.394], [5.028, 0.92, 8.463], [7.958, 9.744, 11.536], [9.854, 1.72, 8.877], [5.696, 10.062, 7.963], [9.309, 6.097, 6.764], [1.32, 4.409, 7.376], [1.918, 6.522, 12.911], [7.453, 10.046, 21.18], [5.835, 0.704, 19.013], [2.199, 2.311, 22.945], [5.704, 3.682, 21.47], [5.728, 0.448, 15.849], [2.489, 2.933, 16.037], [3.955, 6.266, 22.573], [2.236, 8.728, 19.312], [2.203, 3.681, 21.472], [2.145, 9.632, 17.459], [9.202, 8.932, 21.472], [4.722, 2.742, 17.116], [5.706, 5.12, 22.996], [7.532, 1.838, 18.886], [7.469, 6.65, 15.656], [7.452, 7.52, 20.988], [0.455, 6.267, 22.573], [0.45, 7.519, 20.988], [9.203, 7.562, 22.946], [9.285, 0.892, 19.235], [5.804, 9.655, 17.536], [5.705, 10.37, 22.995], [3.81, 1.47, 15.716], [2.619, 10.031, 15.428], [7.016, 8.059, 17.11], [1.386, 5.908, 15.971], [2.2, 7.56, 22.948], [0.305, 9.271, 14.35], [2.202, 8.931, 21.474], [7.455, 6.267, 22.572], [3.948, 7.519, 20.989], [5.793, 3.292, 19.325], [0.453, 1.018, 22.57], [0.453, 10.045, 21.182], [0.337, 2.23, 18.845], [5.565, 8.575, 19.317], [0.791, 8.155, 17.099], [9.647, 5.998, 18.792], [0.449, 2.269, 20.986], [4.002, 8.214, 17.155], [7.418, 2.665, 17.052], [7.625, 1.316, 15.548], [5.886, 4.421, 17.466], [9.203, 10.37, 22.996], [3.946, 2.269, 20.986], [2.019, 4.493, 17.154], [0.455, 4.796, 21.183], [2.204, 10.369, 22.996], [2.303, 3.043, 19.116], [5.7, 2.312, 22.941], [0.123, 3.799, 17.562], [4.019, 7.026, 18.833], [2.206, 5.119, 22.997], [3.954, 1.018, 22.571], [9.2, 2.312, 22.942], [3.953, 4.795, 21.182], [5.701, 7.562, 22.944], [9.203, 3.683, 21.47], [7.825, 0.053, 17.475], [7.454, 1.018, 22.569], [3.952, 10.045, 21.182], [9.275, 8.715, 19.24], [2.133, 6.058, 18.847], [5.702, 8.933, 21.471], [4.21, 1.975, 18.899], [7.449, 2.271, 20.985], [5.676, 5.902, 18.925], [0.555, 7.312, 18.942], [9.204, 5.12, 22.996], [9.007, 3.439, 19.326], [7.454, 4.798, 21.18], [1.0, 0.656, 17.85], [8.052, 9.496, 14.239], [9.305, 4.589, 18.173], [6.677, 2.73, 12.783], [6.728, 4.308, 14.29], [9.434, 8.693, 14.605], [7.604, 7.008, 18.889], [3.936, 1.56, 13.728], [3.748, 0.405, 17.644], [7.784, 5.324, 17.326], [4.116, 6.651, 15.331], [0.35, 7.063, 16.018], [0.394, 6.006, 13.247], [1.354, 1.612, 13.721], [5.92, 7.47, 14.815], [5.97, 5.016, 15.494], [8.948, 10.058, 18.515], [3.977, 5.409, 17.187]]}, "structure_after_r2SCAN": {"cell_angstrom": [10.5, 10.5, 28.0], "elements": "Si O O Si Si O O O O Si O O O Si O Si O Si O O O O Si O Si Si Si Si O O Si O O O Si Si Si Si O O O O Si O O O Si O O O O O O O O Si O O O O O O O O O Si O Si O Si O Si O O O Hf O O Hf O Hf Hf Hf O O Hf Hf O Hf O O O Hf O Hf O O O O O Hf Hf O O Hf O Hf O O O O O O Hf Hf O O Hf O O O O O Hf O Hf O O O Hf O Hf O O O Hf Hf O O Hf O O O O O Be Be Be Be Y O O O Y Be O O O O Be O", "tags": "01111010111010101101110001110011001101001000010100111111110111100010000121221121212121122221121111212221221111211112212212112222221221121211212111111111111111111", "positions_angstrom": [[6.169, 8.598, 8.384], [10.064, 0.791, 12.124], [9.783, 3.109, 9.756], [8.649, 0.652, 11.344], [9.403, 5.803, 13.034], [3.147, 6.063, 6.625], [2.006, 7.076, 11.436], [7.966, 6.501, 5.882], [5.462, 8.2, 9.798], [7.907, 8.679, 12.884], [9.584, 1.715, 14.559], [3.481, 0.656, 8.045], [7.013, 2.494, 14.393], [1.668, 5.991, 7.315], [8.912, 7.368, 12.97], [1.436, 3.488, 6.016], [2.671, 9.9, 12.855], [2.836, 1.018, 12.928], [7.749, 8.847, 8.575], [3.475, 5.419, 13.096], [4.981, 1.384, 10.033], [9.738, 7.206, 15.524], [9.06, 3.06, 6.362], [9.16, 4.525, 7.006], [2.323, 1.757, 8.232], [10.171, 4.037, 11.02], [4.799, 4.847, 12.172], [1.015, 6.69, 10.173], [2.502, 4.258, 5.003], [5.231, 5.897, 5.225], [8.722, 7.716, 9.384], [9.039, 5.028, 11.652], [0.892, 1.212, 8.754], [1.892, 6.64, 8.795], [6.205, 7.406, 11.001], [10.53, 1.847, 13.255], [6.396, 6.218, 6.369], [2.113, 9.17, 14.178], [6.425, 4.864, 7.306], [9.197, 1.808, 7.395], [8.457, 5.074, 14.157], [5.918, 7.503, 7.224], [6.14, 3.351, 6.729], [2.119, 2.193, 6.68], [5.834, 2.175, 7.799], [2.926, 2.892, 9.201], [3.899, 4.96, 5.652], [6.417, 8.211, 12.398], [10.445, 3.09, 5.421], [4.702, 3.563, 5.98], [2.599, 7.562, 14.019], [2.806, 1.603, 11.441], [0.739, 5.109, 10.446], [10.633, 3.231, 12.359], [5.321, 6.12, 11.365], [3.795, 2.409, 10.479], [4.266, 3.77, 11.139], [8.95, 0.703, 9.744], [7.493, 2.953, 5.846], [6.013, 4.086, 12.947], [7.666, 7.009, 10.398], [10.219, 7.732, 10.161], [7.546, 1.703, 11.864], [9.209, 6.753, 8.213], [0.376, 6.528, 6.394], [5.028, 0.92, 8.463], [8.267, 9.598, 11.6], [9.854, 1.72, 8.877], [5.696, 10.062, 7.963], [9.309, 6.097, 6.764], [1.32, 4.409, 7.376], [2.093, 6.414, 12.913], [7.884, 9.736, 21.217], [6.24, 0.454, 19.047], [2.63, 2.0, 22.982], [6.135, 3.372, 21.507], [6.072, 0.21, 15.883], [2.87, 2.696, 16.096], [4.386, 5.955, 22.61], [2.657, 8.444, 19.342], [2.634, 3.37, 21.509], [2.556, 9.372, 17.492], [9.634, 8.622, 21.51], [5.108, 2.511, 17.151], [6.137, 4.81, 23.033], [7.944, 1.578, 18.913], [7.805, 6.438, 15.679], [7.883, 7.21, 21.025], [0.886, 5.957, 22.61], [0.881, 7.209, 21.025], [9.634, 7.251, 22.983], [9.707, 0.629, 19.25], [6.19, 9.424, 17.578], [6.136, 10.06, 23.032], [4.182, 1.248, 15.742], [2.937, 9.844, 15.454], [7.376, 7.811, 17.147], [1.735, 5.686, 15.987], [2.631, 7.25, 22.985], [0.559, 9.181, 14.414], [2.633, 8.621, 21.511], [7.886, 5.957, 22.609], [4.379, 7.209, 21.026], [6.211, 3.03, 19.362], [0.884, 0.707, 22.607], [0.884, 9.734, 21.219], [0.764, 1.968, 18.884], [5.97, 8.304, 19.346], [1.178, 7.916, 17.12], [10.047, 5.737, 18.824], [0.88, 1.958, 21.023], [4.383, 7.988, 17.179], [7.781, 2.43, 17.089], [7.922, 1.13, 15.539], [6.269, 4.182, 17.497], [9.634, 10.06, 23.033], [4.378, 1.958, 21.024], [2.395, 4.283, 17.174], [0.886, 4.486, 21.22], [2.635, 10.059, 23.034], [2.72, 2.779, 19.18], [6.132, 2.002, 22.978], [0.531, 3.547, 17.614], [4.408, 6.77, 18.857], [2.637, 4.809, 23.034], [4.385, 0.708, 22.608], [9.631, 2.002, 22.979], [4.384, 4.485, 21.22], [6.132, 7.251, 22.981], [9.634, 3.372, 21.507], [8.216, -0.197, 17.508], [7.885, 0.708, 22.606], [4.384, 9.734, 21.22], [9.684, 8.456, 19.27], [2.514, 5.796, 18.88], [6.134, 8.622, 21.509], [4.621, 1.728, 18.929], [7.88, 1.961, 21.022], [6.057, 5.641, 18.96], [0.946, 7.058, 18.969], [9.635, 4.81, 23.033], [9.414, 3.174, 19.361], [7.885, 4.487, 21.217], [1.432, 0.398, 17.908], [8.33, 9.392, 14.306], [9.722, 4.321, 18.226], [6.776, 2.528, 12.854], [6.949, 4.128, 14.317], [9.714, 8.566, 14.691], [7.991, 6.747, 18.914], [4.167, 1.413, 13.754], [4.144, 0.16, 17.687], [8.162, 5.087, 17.343], [4.434, 6.483, 15.352], [0.697, 6.854, 16.029], [0.574, 5.886, 13.264], [1.548, 1.564, 13.733], [6.259, 7.273, 14.825], [6.277, 4.844, 15.547], [9.36, 9.801, 18.533], [4.341, 5.205, 17.21]]}, "run_times": ["melt and quench of 2 cells with the learned potential PET-MAD, 64 runs (161 atoms): 2,073 to 7,025 s each on 4 vCPUs (AMD EPYC, Intel Xeon).", "r²SCAN relaxation, 128 runs (161 atoms): 112 to 794 s each on 16 vCPUs (AMD EPYC, Intel Xeon).", "HSE06 single point, 4 runs (161 atoms): 350 to 705 s each on 16 vCPUs (AMD EPYC, Intel Xeon)."]}